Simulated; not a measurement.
{"formula": "BaYAgS3", "space_group": "P2_1/m", "property": "orbital make-up of the electronic states", "method": {"name": "r²SCAN+rVV10, with Löwdin's projections of the states", "program": "our DFT code", "known_error": "In our tests on 61 crystals, our DFT code and VASP agreed within 0.05 eV on a centre and 1 point on a share nine times in ten, but another choice of orbitals often changes a share by 10 to 60% of itself, and typically moves a centre by 0.1 eV, or by 0.3 for an early metal's d and 0.7 for a metal's p."}, "notes": ["Our DFT code projects the states on free atoms' orbitals, made orthogonal by Löwdin's method, and our own script averages over energy, so counts and shares are approximate.", "A shell's centre is the mean energy of the middle 80% of its filled states, over all its element's atoms, and its marks are the means around their 10% and 90% points. Its count includes its share of the bonds, so a formally empty shell has one too.", "Energies are from the valence-band top, and states are counted down to −12 eV, or −17 for Ba 5p, Y 4d and S 3p. A shell may have gaps between its marks, so its centre is a mean and needn't be a level. Weight in a distant band can pull a mark far out, and the centre too.", "The shares of the highest filled and the lowest empty state are means over any states that are degenerate with them. Those within 0.3 eV can differ, since a flatter band nearby can outweigh that state.", "The rest of the states lies in shells that aren't named, such as most elements' outer s, or in no orbital, as between the atoms. Most metals' empty p shells aren't projected on, so their neighbours' counts and shares take in part of that weight.", "The empty d shell of Ba is projected on for the shares, and not for the counts.", "The d shells of Ba and Y are wide enough to take in part of the neighbours' states, so their weight in the filled states can be too high.", "These states are calculated without spin–orbit coupling, which would split Ba 5p.", "The remaining notes are on the crystal's structure and ground state.", "r²SCAN+rVV10 puts Cu's and Ag's filled d levels too high, so such a compound's gap is typically 0.6 to 1.1 eV too narrow, and can close."], "caution": "The crystal's structure or ground state is in some doubt; see the notes after the results.", "values": {"filled_shells": {"Ag 4d": {"electrons_per_atom": 9.8, "centre_eV": -3.86, "lower_mark_eV": -4.9, "upper_mark_eV": -1.6}, "Ba 5p": {"electrons_per_atom": 6.0, "centre_eV": -12.63, "lower_mark_eV": -13.4, "upper_mark_eV": -11.6}, "Y 4d": {"electrons_per_atom": 1.8, "centre_eV": null, "lower_mark_eV": null, "upper_mark_eV": -1.5}, "S 3p": {"electrons_per_atom": 5.0, "centre_eV": -2.35, "lower_mark_eV": -4.2, "upper_mark_eV": -0.9}}, "shares_within_0.3_eV_of_the_valence_band_top_percent": {"S 3p": 68, "Ag 4d": 24, "Ba 5d": 3, "Y 4d": 3, "the rest": 2}, "shares_within_0.3_eV_of_the_conduction_band_bottom_percent": {"Y 4d": 49, "Ba 5d": 36, "S 3p": 7, "Ag 4d": 1, "the rest": 8}, "shares_of_the_highest_filled_state_percent": {"S 3p": 72, "Ag 4d": 22, "Ba 5d": 3, "Y 4d": 1, "the rest": 1}, "shares_of_the_lowest_empty_state_percent": {"Y 4d": 48, "Ba 5d": 39, "S 3p": 5, "Ag 4d": 1, "the rest": 8}}, "structure": {"cell": {"a": 8.343, "b": 4.09, "c": 9.112, "beta": 106.06}, "sites": [["Ag", "2e", 0.0909, 0.25, 0.0912], ["Ba", "2e", 0.2081, 0.25, 0.7468], ["Y", "2e", 0.6768, 0.25, 0.6582], ["S", "2e", 0.1078, 0.25, 0.3718], ["S", "2e", 0.5486, 0.25, 0.3469], ["S", "2e", 0.7505, 0.25, 0.9719]], "relaxed_in": "r²SCAN+rVV10", "starting_structure": "a calculated one from the Open Quantum Materials Database"}, "ground_state": {"method": "r²SCAN+rVV10", "program": "our DFT code", "energy_above_hull_meV_per_atom": 15, "magnetic_order": "none"}, "notes_on_the_results": {"notes": ["Part of Y 4d lies far down, among the s bands, which pull its lower mark down to −12.0 eV, and can pull its centre too, which comes out at −3.67 eV, so neither is given as a value.", "The highest energy at which Ba 5p holds most of the states is −12.29 eV, with no empty range between that and the next filled states.", "The remaining notes are on the crystal's structure and ground state.", "The crystal lies 15 meV per atom above another structure of this formula, one from OQMD in space group Cmcm."]}, "run_times": {"this_property": ["Our DFT code, r²SCAN+rVV10 single point with density of states, 2 runs (12 atoms, 54 k-points, 686-point k-mesh for the density of states): 28 to 30 s each on 16 vCPUs (AMD EPYC).", "Of these, the runs added for the analysis of the shells (methods run: r²SCAN+rVV10) used 7.5 vCPU-minutes.", "Of these, the runs added for the analysis of the band edges (methods run: r²SCAN+rVV10) used 8.0 vCPU-minutes.", "A calculation may also rest on runs that weren't added for it."]}}